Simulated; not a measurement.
{"formula": "GeAs2Te4", "space_group": "R-3m", "property": "core-level binding energy in X-ray photoemission", "of": {"line": "Te 3d5/2"}, "method": {"name": "HSE06 without the valence electrons' spin–orbit coupling, with a core electron taken out of one atom in a supercell of 63 atoms, and the valence electrons relaxed (ΔSCF)", "program": "dft", "known_error": "In our tests without moments, this calculation in HSE06 put 15 measured lines of elements past Ti too low by 0.4 to 2.8 eV, so only differences between one element's crystals should be set against measurements."}, "notes": ["The hole leaves the supercell charged. The DFT code adds 0.03 eV for its periodic images, with the electrons' permittivity of 46.1 to 75.2 that it gives in r²SCAN.", "Counted from the valence band's top, an energy tells as much of that top as of the atom's charge, and a spectrum that is counted from the Fermi level would lie higher.", "If the valence band's top is mainly of the p states of Te, spin–orbit coupling would raise it, and the energy with it, by tenths of an eV.", "The sites of Te are numbered as the structure lists them, and a value without a site is the mean over its atoms.", "The energies are the calculation's own, with no measured line to set their scale. In the supercell, the DFT code's search for a lower state of the electrons was off. Satellites, vibrations and surfaces are left out.", "The remaining notes are on the crystal's structure and ground state.", "The ground state's two gaps alone don't show whether spin–orbit coupling has inverted the bands.", "With spin–orbit coupling a gap in r²SCAN+rVV10 is usually too narrow, unless the bands are inverted, so it needn't be nearer the real one than the gap without."], "caution": "The crystal's structure or ground state is in some doubt; see the notes after the results.", "values": {"binding_energy_from_the_valence_band_top_eV": 569.49, "binding_energy_from_the_valence_band_top_by_site_eV": {"Te1": 569.61, "Te2": 569.37}, "counted_from": "the valence band's top"}, "structure": {"cell": {"a": 4.094, "c": 39.769}, "sites": [["Ge", "3a", 0, 0, 0], ["As", "6c", 0, 0, 0.4237], ["Te", "6c", 0, 0, 0.1295], ["Te", "6c", 0, 0, 0.2896]], "relaxed_in": "r²SCAN+rVV10", "starting_structure": "a calculated one from the Materials Project"}, "ground_state": {"method": "r²SCAN+rVV10", "program": "dft", "energy_above_hull_meV_per_atom": 22, "magnetic_order": "none"}, "notes_on_the_results": {"notes": ["The same calculation in plain r²SCAN gives a mean of 572.32 eV. Part of that difference is the core's own, and alike in all of the element's crystals.", "The energies include +0.16 eV, by which a finer search of the k-points moves their zero in the ground state's own functional.", "The remaining notes are on the crystal's structure and ground state.", "In r²SCAN+rVV10, a gap as narrow as this crystal's is often half the real one, or less."]}, "run_times": {"this_property": ["HSE06 single point (7 atoms, 54 k-points): 11 s on 16 vCPUs (AMD EPYC).", "r²SCAN DFPT permittivity and Born charges with their ground state (7 atoms, 196 k-points, 1,323-point k-mesh for the density and further k-points of its own for the field's response): 3.5 min on 16 vCPUs (AMD EPYC).", "pydefect, image-charge correction: 2 s on 4 vCPUs (AMD EPYC).", "HSE06 ΔSCF core-level binding energy from a ground state and a spin-polarised core-hole run, 2 runs (63 atoms, 6 k-points): 91 to 99 min each on 32 vCPUs (Intel Xeon).", "r²SCAN+rVV10 single point (7 atoms, 54 k-points): 12 s on 4 vCPUs (Intel Xeon).", "r²SCAN single point (7 atoms, 54 k-points): 8 s on 4 vCPUs (Intel Xeon).", "r²SCAN ΔSCF core-level binding energy from a ground state and a spin-polarised core-hole run, 2 runs (63 atoms, 6 k-points): 2.4 to 2.5 min each on 16 vCPUs (AMD EPYC).", "Together these used 104 vCPU-hours."]}}